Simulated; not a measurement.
{"formula": "TmNiGe", "space_group": "Pnma", "property": "optical response and colour of a metal", "method": {"name": "r²SCAN", "program": "our DFT code", "known_error": "In our tests on 21 metals, its reflectance near 633 nm missed the measured one by 4 percentage points in the median, but by 19 to 28 in copper, TiN and AuAl₂, and in an earlier test by 38 in VN."}, "notes": ["The spectrum is that of independent particles, without local fields or spin–orbit coupling. The free electrons' damping isn't calculated, but taken as 0.1 eV. The transitions between bands are smeared by 0.1 eV, and their lifetimes, which would smooth peaks and dips, are left out.", "A reflectance is a flat surface's at normal incidence, and the colour is that of its mirror reflection in daylight. They and ε are means over polarisations. The film is free-standing and has that mean ε, and the sunlight is AM1.5G. The sphere is far smaller than the wavelength, and a value for a range is a mean over photon energy.", "The 4f electrons of Tm are held in the core, so every transition from or to them is missing.", "The lowest plasmon is taken as the first energy at which ε₁ rises through zero with an ε₂ under 2, or under 5 if that zero is sharp. The strongest peak of energy loss can lie far higher. Over 8 eV ε₁ often grazes zero, so the plasmon can be many eV wide, and another zero could have counted. Its energy hasn't been tested against measurement.", "The remaining notes are on the crystal's structure and ground state.", "Tm is calculated as trivalent, with its 4f electrons held in the core, so their moment and levels are left out. Its PAW file is pslibrary's, regenerated with an added f projector that was set by agreement with VASP."], "caution": "The crystal's structure or ground state is in some doubt; see the notes after the results.", "structure": {"cell": {"a": 6.778, "b": 4.164, "c": 7.177}, "sites": [["Tm", "4c", 0.0075, 0.25, 0.2076], ["Ni", "4c", 0.3085, 0.25, 0.9193], ["Ge", "4c", 0.1991, 0.25, 0.5896]], "relaxed_in": "r²SCAN", "starting_structure": "a calculated one from the Materials Project"}, "values": {"unscreened_plasma_energy_of_free_electrons_eV": 3.73, "least_unscreened_plasma_energy_over_polarisations_eV": 3.31, "polarisation_of_plasmon_and_onset": "along b", "lowest_plasmon_eV": 16.45, "interband_onset_eV": null, "reflectance_percent": {"450 nm": 40, "550 nm": 45, "633 nm": 49, "650 nm": 49}, "permittivity_at_633_nm": {"ε1": 2.9, "ε2": 17}, "interband_ε2": {"0.5 eV": 39, "0.75 eV": 18, "1 eV": 13, "1.25 eV": 16, "1.5 eV": 17, "2 eV": 16, "3 eV": 12, "5 eV": 9.2}, "colour_CIELAB": {"L*": 73, "a*": 2, "b*": 6, "C*": 6}, "sunlight_absorbed_by_an_opaque_piece_percent": 51, "daylight_through_a_10_nm_film_percent": 32, "width_of_hyperbolic_range_eV": 0.0, "absorption_of_a_small_sphere_in_water_um2_per_um3": {"400 to 700 nm": 16, "700 to 1350 nm": 7.3}, "mean_interband_ε2_from_800_to_2500_nm": 18}, "ground_state": {"method": "r²SCAN", "program": "our DFT code", "energy_above_hull_meV_per_atom": 0, "magnetic_order_without_4f_moments": "none"}, "notes_on_the_results": {"notes": ["The free electrons' plasma energy is 3.73 eV (3.3 along a, 4.5 along b and 3.3 along c). The plasmon is given for light polarised along b, where the crystal conducts best. That polarisation's ε₁ first rises through zero at 1.29 eV, but with an ε₂ of 10 that is too damped to count as a plasmon. The lowest zero that is sharp, or has little loss, is the plasmon at 16.45 eV.", "Up to 8 eV, the mean ε₂ of the transitions between bands has a local peak of 17 at 1.8 eV. For light polarised along b, the ε₂ of the transitions between bands is already over 1 at 0.3 eV, the lowest energy that is looked at, so no onset is given. A clear window, in which it stays under 1 just above the plasmon, is looked for only where the plasmon lies under 5 eV.", "At 633 nm, by axis, ε is −3.8 + 17i along a, 3.7 + 13i along b and 8.7 + 20i along c. Depending on the polarisation, it reflects 56% along a, 43% along b and 49% along c, a contrast of 13 points.", "Between 0.5 and 5 eV, a small sphere of it in water absorbs with its most prominent peak at 1.28 eV, where its cross-section for each volume is 8.3 μm² per μm³ and ε is −0.16 + 10i for the polarisation that absorbs most. By 5 eV that cross-section has risen further, to 50. The sphere's plasmon needs ε₁ near −3.5 and a small ε₂.", "From 4.73 eV to 6.20 eV, ε₁ is negative for one polarisation and positive for another, and that is the widest of several such stretches. But to count as hyperbolic it has to be larger in size than ε₂ in both, and no such range is 0.05 eV wide. Within that stretch it comes nearest at 5.23 eV, where ε is −0.76 + 8.0i along a, 0.88 + 9.1i along b and 0.20 + 8.8i along c.", "The remaining notes are on the crystal's structure and ground state.", "Learned potentials relaxed some other structures of this formula and put them higher, and DFT didn't calculate them, so one may still be lower."]}, "run_times": {"this_property": ["Our DFT code, r²SCAN single point with independent-particle optics (12 atoms, 300 k-points, 101 empty bands): 44 min on 4 vCPUs (AMD EPYC)."]}}